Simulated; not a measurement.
{"series": "Ions by the loss of Ph from SiPhX3, in the gas", "what_changes": "the ligand X", "about": "These values are gathered from the members' own records, and the series may have further members that aren't given here. A pair of members is compared in the methods that have both. The methods disagree on it if two put it in opposite orders, each by more than any stated margin, and it's otherwise too close to tell if one is within that margin. Signs are counted likewise. A percentage is null where the mean size is within the margin. Agreement between methods doesn't show that they're right.", "quantities": [{"quantity": "the threshold at 0 K of dissociative attachment, with the electron on what is lost, in eV", "methods_and_checks": ["A threshold is the least energy that an electron has to bring for the parts at rest, with no barrier or resonance calculated, and a negative one means that the step gives out energy. Single points in PySCF, in a triple-zeta basis with diffuse functions (quadruple zeta for CCSD(T)), on ωB97X-D3(BJ) structures, with a shared spin–orbit shift and, unless the value is vertical, zero-point energy. A member may never have been made. Each ion has the lowest form that any start reached. Other isomers weren't searched for, and may lie lower. Thresholds of attachment aren't checked against measurements."], "members": [{"member": "e⁻ + SiH3Ph → SiH3 + Ph⁻ (X = H)", "ωB97M-V": 3.08, "PBE0-D3(BJ)": 3.07, "r²SCAN-D4": 2.95, "B2GP-PLYP-D3(BJ)": 3.11, "CCSD(T)": 3.04}, {"member": "e⁻ + SiPhF3 → SiF3 + Ph⁻ (X = F)", "ωB97M-V": 3.65, "PBE0-D3(BJ)": 3.62, "r²SCAN-D4": 3.5, "B2GP-PLYP-D3(BJ)": 3.64, "CCSD(T)": 3.62}, {"member": "e⁻ + SiPhCl3 → SiCl3 + Ph⁻ (X = Cl)", "ωB97M-V": 3.33, "PBE0-D3(BJ)": 3.3, "r²SCAN-D4": 3.15, "B2GP-PLYP-D3(BJ)": 3.37, "CCSD(T)": 3.33}, {"member": "e⁻ + SiPh(OMe)3 → Si(OMe)3 + Ph⁻ (X = OMe, methoxo)", "ωB97M-V": 3.56, "PBE0-D3(BJ)": 3.49, "r²SCAN-D4": 3.36, "B2GP-PLYP-D3(BJ)": 3.55}], "agreement": {"margin": 0.05, "all methods": {"on_each_member's_sign": {"agree": 4, "disagree": 0}, "on_each_pair's_order": {"agree": 6, "disagree": 0}}, "PBE0-D3(BJ) against ωB97M-V": {"on_each_member's_sign": {"agree": 4, "disagree": 0}, "on_each_pair's_order": {"agree": 6, "disagree": 0}, "mean_difference": -0.035, "mean_absolute_difference_as_percent_of_the_mean_size": 1.0, "mean_absolute_difference_in_changes_between_members_as_percent_of_their_mean_size": 9.3}, "r²SCAN-D4 against ωB97M-V": {"on_each_member's_sign": {"agree": 4, "disagree": 0}, "on_each_pair's_order": {"agree": 6, "disagree": 0}, "mean_difference": -0.165, "mean_absolute_difference_as_percent_of_the_mean_size": 4.8, "mean_absolute_difference_in_changes_between_members_as_percent_of_their_mean_size": 12.4}, "B2GP-PLYP-D3(BJ) against ωB97M-V": {"on_each_member's_sign": {"agree": 4, "disagree": 0}, "on_each_pair's_order": {"agree": 6, "disagree": 0}, "mean_difference": 0.0125, "mean_absolute_difference_as_percent_of_the_mean_size": 0.7, "mean_absolute_difference_in_changes_between_members_as_percent_of_their_mean_size": 9.8}, "CCSD(T) against ωB97M-V": {"on_each_member's_sign": {"agree": 3, "disagree": 0}, "on_each_pair's_order": {"agree": 3, "disagree": 0}, "mean_difference": -0.0233, "mean_absolute_difference_as_percent_of_the_mean_size": 0.7, "mean_absolute_difference_in_changes_between_members_as_percent_of_their_mean_size": 7.0}}}, {"quantity": "the threshold at 0 K of dissociative ionisation, in eV", "methods_and_checks": ["A threshold is the least energy that an electron has to bring for the parts at rest, with no barrier or resonance calculated, and a negative one means that the step gives out energy. Single points in PySCF, in a triple-zeta basis with diffuse functions (quadruple zeta for CCSD(T)), on ωB97X-D3(BJ) structures, with a shared spin–orbit shift and, unless the value is vertical, zero-point energy. A member may never have been made. Each ion has the lowest form that any start reached. Other isomers weren't searched for, and may lie lower. The check that follows covers only the members that are marked as within it. On 16 measured thresholds of dissociative ionisation (of halomethanes, three hydrides and three carbonyls), ωB97M-V is off by a mean of 0.25 eV (2.1%), which passes the limit of 3% that was set beforehand, as do its trends."], "members": [{"member": "e⁻ + SiH3Ph → SiH3⁺ + Ph + 2 e⁻ (X = H)", "ωB97M-V": 12.17, "PBE0-D3(BJ)": 12.21, "r²SCAN-D4": 12.14, "B2GP-PLYP-D3(BJ)": 12.18, "CCSD(T)": 12.26}, {"member": "e⁻ + SiPhF3 → SiF3⁺ + Ph + 2 e⁻ (X = F)", "ωB97M-V": 13.78, "PBE0-D3(BJ)": 13.77, "r²SCAN-D4": 13.6, "B2GP-PLYP-D3(BJ)": 13.81, "CCSD(T)": 13.82}, {"member": "e⁻ + SiPhCl3 → SiCl3⁺ + Ph + 2 e⁻ (X = Cl)", "ωB97M-V": 12.2, "PBE0-D3(BJ)": 12.17, "r²SCAN-D4": 11.99, "B2GP-PLYP-D3(BJ)": 12.26, "CCSD(T)": 12.28}, {"member": "e⁻ + SiPh(OMe)3 → Si(OMe)3⁺ + Ph + 2 e⁻ (X = OMe, methoxo)", "ωB97M-V": 10.63, "PBE0-D3(BJ)": 10.58, "r²SCAN-D4": 10.43, "B2GP-PLYP-D3(BJ)": 10.59}], "agreement": {"margin": 0.05, "all methods": {"on_each_member's_sign": {"agree": 4, "disagree": 0}, "on_each_pair's_order": {"agree": 5, "disagree": 1}}, "PBE0-D3(BJ) against ωB97M-V": {"on_each_member's_sign": {"agree": 4, "disagree": 0}, "on_each_pair's_order": {"agree": 5, "disagree": 0, "too_close_to_tell": 1}, "mean_difference": -0.0125, "mean_absolute_difference_as_percent_of_the_mean_size": 0.3, "mean_absolute_difference_in_changes_between_members_as_percent_of_their_mean_size": 3.1}, "r²SCAN-D4 against ωB97M-V": {"on_each_member's_sign": {"agree": 4, "disagree": 0}, "on_each_pair's_order": {"agree": 5, "disagree": 0, "too_close_to_tell": 1}, "mean_difference": -0.155, "mean_absolute_difference_as_percent_of_the_mean_size": 1.3, "mean_absolute_difference_in_changes_between_members_as_percent_of_their_mean_size": 5.9}, "B2GP-PLYP-D3(BJ) against ωB97M-V": {"on_each_member's_sign": {"agree": 4, "disagree": 0}, "on_each_pair's_order": {"agree": 5, "disagree": 0, "too_close_to_tell": 1}, "mean_difference": 0.015, "mean_absolute_difference_as_percent_of_the_mean_size": 0.3, "mean_absolute_difference_in_changes_between_members_as_percent_of_their_mean_size": 3.4}, "CCSD(T) against ωB97M-V": {"on_each_member's_sign": {"agree": 3, "disagree": 0}, "on_each_pair's_order": {"agree": 2, "disagree": 0, "too_close_to_tell": 1}, "mean_difference": 0.07, "mean_absolute_difference_as_percent_of_the_mean_size": 0.6, "mean_absolute_difference_in_changes_between_members_as_percent_of_their_mean_size": 3.1}}}, {"quantity": "the threshold at 0 K of dissociative attachment, with the electron on what remains, in eV", "methods_and_checks": ["A threshold is the least energy that an electron has to bring for the parts at rest, with no barrier or resonance calculated, and a negative one means that the step gives out energy. Single points in PySCF, in a triple-zeta basis with diffuse functions (quadruple zeta for CCSD(T)), on ωB97X-D3(BJ) structures, with a shared spin–orbit shift and, unless the value is vertical, zero-point energy. A member may never have been made. Each ion has the lowest form that any start reached. Other isomers weren't searched for, and may lie lower. Thresholds of attachment aren't checked against measurements."], "members": [{"member": "e⁻ + SiH3Ph → SiH3⁻ + Ph (X = H)", "ωB97M-V": 2.75, "PBE0-D3(BJ)": 2.67, "r²SCAN-D4": 2.53, "B2GP-PLYP-D3(BJ)": 2.92, "CCSD(T)": 2.79}, {"member": "e⁻ + SiPhF3 → SiF3⁻ + Ph (X = F)", "ωB97M-V": 2.23, "PBE0-D3(BJ)": 2.24, "r²SCAN-D4": 2.2, "B2GP-PLYP-D3(BJ)": 2.4, "CCSD(T)": 2.36}, {"member": "e⁻ + SiPhCl3 → SiCl3⁻ + Ph (X = Cl)", "ωB97M-V": 1.42, "PBE0-D3(BJ)": 1.42, "r²SCAN-D4": 1.32, "B2GP-PLYP-D3(BJ)": 1.58, "CCSD(T)": 1.54}, {"member": "e⁻ + SiPh(OMe)3 → Si(OMe)3⁻ + Ph (X = OMe, methoxo)", "ωB97M-V": 3.15, "PBE0-D3(BJ)": 3.11, "r²SCAN-D4": 2.99, "B2GP-PLYP-D3(BJ)": 3.32}], "agreement": {"margin": 0.05, "all methods": {"on_each_member's_sign": {"agree": 4, "disagree": 0}, "on_each_pair's_order": {"agree": 6, "disagree": 0}}, "PBE0-D3(BJ) against ωB97M-V": {"on_each_member's_sign": {"agree": 4, "disagree": 0}, "on_each_pair's_order": {"agree": 6, "disagree": 0}, "mean_difference": -0.0275, "mean_absolute_difference_as_percent_of_the_mean_size": 1.4, "mean_absolute_difference_in_changes_between_members_as_percent_of_their_mean_size": 5.4}, "r²SCAN-D4 against ωB97M-V": {"on_each_member's_sign": {"agree": 4, "disagree": 0}, "on_each_pair's_order": {"agree": 6, "disagree": 0}, "mean_difference": -0.127, "mean_absolute_difference_as_percent_of_the_mean_size": 5.3, "mean_absolute_difference_in_changes_between_members_as_percent_of_their_mean_size": 11.0}, "B2GP-PLYP-D3(BJ) against ωB97M-V": {"on_each_member's_sign": {"agree": 4, "disagree": 0}, "on_each_pair's_order": {"agree": 6, "disagree": 0}, "mean_difference": 0.167, "mean_absolute_difference_as_percent_of_the_mean_size": 7.0, "mean_absolute_difference_in_changes_between_members_as_percent_of_their_mean_size": 0.5}, "CCSD(T) against ωB97M-V": {"on_each_member's_sign": {"agree": 3, "disagree": 0}, "on_each_pair's_order": {"agree": 3, "disagree": 0}, "mean_difference": 0.0967, "mean_absolute_difference_as_percent_of_the_mean_size": 4.5, "mean_absolute_difference_in_changes_between_members_as_percent_of_their_mean_size": 6.8}}}]}